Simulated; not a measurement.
{"material": "amorphous Mg₀.₇Hf₀.₃O₁.₃ on monolayer MoS₂", "family": "amorphous insulators on monolayer channels", "design": {"channel": "MoS2", "host": "Mg", "guest": "Hf", "share": 0.3, "nitrogen": 0}, "what": "one periodic stack of amorphous Mg₀.₇Hf₀.₃O₁.₃ and monolayer MoS₂, with two interfaces", "formula": "Hf17Mg39Mo12H8O77S24", "method": "A stack is periodic, with one perfect trigonal prismatic sheet of 12 formula units between the two faces of a film of the insulator. The film was melted and quenched alone by the learned potential PET-MAD, with every mass set to 25 u, and four hydrogens on each face, which extra anions balance (two H₂O in an oxide). Restraints kept it within 21 Å, the anions apart, and each hydrogen on an anion near its face. That potential, with D3's dispersion, laid the sheet on the film and set the stack's height. Then r²SCAN+rVV10 relaxed its atoms for up to about eight steps at Γ, and r²SCAN at one other k-point lined up the sheet and the film's middle by the potentials at their atoms. The insulator's edges are medians over 6 cells of the glass alone, which PET-MAD quenched and r²SCAN relaxed. They are from PBE0 with 1/ε∞ of exact exchange, in one snapshot of PET-MAD's zero-point and 300 K vibrations. The sheet is cut from the 2H crystal, as r²SCAN+rVV10 relaxes that. Its edges are the free sheet's in HSE06, each moved as spin–orbit coupling moves r²SCAN's. The code is our DFT code, but for the crystal, the spin–orbit shifts and the glass's ε∞, which are VASP's.", "check_against_measurements": {"summary": "This method failed its check, against 20 barriers for holes by photoemission on MoS₂ and WS₂ of one or more layers. A change of insulator was 1.31 eV off (root mean square), where 0.5 was allowed and predicting no change gives 1.28. The values were 1.0 eV off, and the worst, one each of TiO₂ and ZnO, 2.5 eV. Three changes of channel on silica were 0.95 eV off, against 0.57. Six conduction edges by internal photoemission were from 0.4 eV too low to 1.4 eV too high. These figures are from before hydrogen was tethered to the anions in the melt. The channel's gap, which the barrier for electrons subtracts, is unchecked, as are the density, the permittivity and the bonds.", "properties": {}}, "caveats": ["The barriers rest on the dipoles of the film's faces, which the potential and the assumed amount of hydrogen set, and the standard errors leave that out. The potential feels no long-range field, and nothing keeps a film unpolarised. So a stack's barriers are for the film's middle, between faces whose own can differ by 2 eV. An insulator that is grown on a sheet may meet it quite differently, and its screening of the sheet's gap isn't included.", "A stack has a gap if r²SCAN gives it over 0.3 eV at its one k-point. The others are averaged in, and the mean is unsound if they are the majority.", "By our own rule, a cell is partly crystallised if its cations' strongest Bragg peak is over half a perfect crystal's. Glassy ones have 0.15 to 0.4 of it, and some lie between.", "The hybrid's gaps of these glasses can miss those of real films by about 2 eV either way. Silica's is 9.9 eV against a measured 8.9 (Afanas'ev and Stesmans, 2000).", "The quick quench leaves defects in some films, such as molecules of water, or silicon with under four anions."], "this_stack": {"electron_barrier_ev": 3.199, "hole_barrier_ev": 0.709, "r2scan_gap_at_one_k_point_ev": 1.123}, "mean_of_all_stacks": {"electron_barrier_ev": 3.022, "hole_barrier_ev": 0.886, "percent_with_a_gap": 100.0}, "partly_crystallised": false, "strongest_bragg_peak_of_the_cations": 0.211, "closest_pair_across_without_hydrogen": {"atoms": "S–O", "angstrom": 2.78}, "hydrogens_on_no_anion": 0, "oxygens_with_two_or_more_hydrogens": 0, "quench_ps": 15.0, "structure_from_learned_potential": {"lattice_angstrom": [[11.0, 0.0, 0.0], [-5.5, 9.526, 0.0], [0.0, 0.0, 23.896]], "sites_fractional": [["Mo", 0.1507, 0.6721, 0.0617], ["S", 0.8138, 0.3367, 0.9976], ["S", 0.82, 0.3372, 0.1255], ["Mo", 0.3164, 0.0049, 0.0621], ["S", 0.9839, 0.6727, 0.9974], ["S", 0.9832, 0.6706, 0.1278], ["Mo", 0.1496, 0.1711, 0.0605], ["S", 0.8205, 0.8397, 0.9959], ["S", 0.8152, 0.8388, 0.1262], ["Mo", 0.3162, 0.5056, 0.0585], ["S", 0.9839, 0.1707, 0.9952], ["S", 0.984, 0.1722, 0.1257], ["Mo", 0.4835, 0.8402, 0.0597], ["S", 0.1494, 0.5075, 0.9948], ["S", 0.1518, 0.5046, 0.1254], ["Mo", 0.4834, 0.3375, 0.0607], ["S", 0.1498, 0.0033, 0.9969], ["S", 0.1515, 0.0084, 0.1274], ["Mo", 0.6517, 0.6728, 0.0597], ["S", 0.3168, 0.3364, 0.9948], ["S", 0.3161, 0.3412, 0.1236], ["Mo", 0.8174, 0.0049, 0.0607], ["S", 0.4853, 0.6739, 0.9941], ["S", 0.482, 0.6731, 0.1224], ["Mo", 0.6489, 0.1697, 0.0618], ["S", 0.3151, 0.8392, 0.9962], ["S", 0.3183, 0.8386, 0.1264], ["Mo", 0.8171, 0.5047, 0.0617], ["S", 0.4822, 0.1695, 0.9965], ["S", 0.4832, 0.1725, 0.1272], ["Mo", 0.9837, 0.839, 0.0627], ["S", 0.6513, 0.5038, 0.9955], ["S", 0.6493, 0.5058, 0.1258], ["Mo", 0.9851, 0.338, 0.0602], ["S", 0.6514, 0.0064, 0.9955], ["S", 0.6503, 0.0032, 0.1258], ["O", 0.2479, 0.1734, 0.3344], ["Mg", 0.0996, 0.6934, 0.5626], ["O", 0.2141, 0.1426, 0.5288], ["O", 0.464, 0.125, 0.59], ["Mg", 0.9163, 0.5171, 0.8317], ["Hf", 0.4438, 0.081, 0.7848], ["Mg", 0.7771, 0.9979, 0.3093], ["O", 0.6886, 0.5449, 0.6052], ["O", 0.9525, 0.0074, 0.2863], ["Hf", 0.2758, 0.0126, 0.3623], ["O", 0.1216, 0.5605, 0.6107], ["Mg", 0.807, 0.2114, 0.72], ["Mg", 0.2515, 0.9841, 0.5053], ["Mg", 0.2919, 0.1315, 0.2563], ["O", 0.7073, 0.2965, 0.6701], ["O", 0.4769, 0.4041, 0.4178], ["O", 0.4775, 0.3545, 0.6486], ["Hf", 0.3125, 0.275, 0.4654], ["O", 0.0685, 0.7005, 0.8203], ["Hf", 0.6138, 0.3313, 0.5896], ["Mg", 0.0451, 0.2837, 0.7764], ["O", 0.8288, 0.3568, 0.7753], ["O", 0.4971, 0.505, 0.8426], ["O", 0.6555, 0.0387, 0.5961], ["O", 0.5313, 0.6138, 0.2365], ["O", 0.8643, 0.5472, 0.4303], ["Mg", 0.3278, 0.2889, 0.5891], ["O", 0.497, 0.3506, 0.527], ["O", 0.8475, 0.1232, 0.7987], ["O", 0.9319, 0.104, 0.5826], ["O", 0.5259, 0.3195, 0.7628], ["O", 0.6095, 0.0799, 0.3827], ["Mg", 0.4914, 0.5845, 0.4518], ["Mg", 0.9377, 0.0729, 0.461], ["O", 0.846, 0.3484, 0.3451], ["O", 0.4364, 0.531, 0.3334], ["Hf", 0.9734, 0.8453, 0.2988], ["O", 0.574, 0.1873, 0.8496], ["Mg", 0.6316, 0.9138, 0.412], ["O", 0.3503, 0.1087, 0.4366], ["O", 0.6127, 0.7311, 0.5826], ["Mg", 0.439, 0.8264, 0.7197], ["O", 0.2746, 0.6414, 0.7297], ["O", 0.5705, 0.7638, 0.7944], ["O", 0.372, 0.3315, 0.2457], ["O", 0.8726, 0.0935, 0.3803], ["Hf", 0.8002, 0.2217, 0.4155], ["Mg", 0.8939, 0.7506, 0.6935], ["O", 0.603, 0.8009, 0.6849], ["O", 0.7029, 0.0962, 0.2653], ["Mg", 0.1403, 0.416, 0.4472], ["Mg", 0.8152, 0.1795, 0.545], ["O", 0.2792, 0.1114, 0.793], ["O", 0.181, 0.5586, 0.3902], ["Mg", 0.2066, 0.5011, 0.6733], ["Mg", 0.5558, 0.0908, 0.6618], ["Mg", 0.0684, 0.1631, 0.3469], ["O", 0.6456, 0.4454, 0.323], ["Hf", 0.7322, 0.9328, 0.7599], ["Mg", 0.2065, 0.7613, 0.2838], ["O", 0.3966, 0.9179, 0.4943], ["O", 0.1071, 0.8697, 0.7076], ["Hf", 0.5326, 0.5703, 0.6539], ["Mg", 0.5206, 0.0959, 0.4538], ["O", 0.8078, 0.7042, 0.2519], ["O", 0.1236, 0.1816, 0.7386], ["Mg", 0.1571, 0.7278, 0.7466], ["O", 0.6829, 0.6041, 0.7139], ["Hf", 0.9338, 0.7568, 0.4405], ["O", 0.6046, 0.0406, 0.7363], ["O", 0.8268, 0.7161, 0.361], ["O", 0.8357, 0.0483, 0.6896], ["Hf", 0.2517, 0.9725, 0.6494], ["O", 0.1565, 0.5979, 0.5016], ["Mg", 0.6474, 0.4406, 0.457], ["Mg", 0.031, 0.1713, 0.6634], ["Mg", 0.5688, 0.3686, 0.8419], ["O", 0.8667, 0.8572, 0.7652], ["Mg", 0.3946, 0.6867, 0.3448], ["O", 0.3021, 0.839, 0.3604], ["Mg", 0.4354, 0.3475, 0.3369], ["O", 0.9503, 0.3163, 0.4765], ["O", 0.1869, 0.4361, 0.8207], ["Mg", 0.3221, 0.4856, 0.2616], ["Hf", 0.6418, 0.6414, 0.3099], ["Mg", 0.077, 0.4895, 0.318], ["O", 0.0108, 0.3352, 0.6906], ["Mg", 0.0416, 0.0033, 0.5699], ["Hf", 0.2664, 0.7374, 0.4405], ["O", 0.0637, 0.9176, 0.3776], ["O", 0.8105, 0.3591, 0.5693], ["O", 0.9973, 0.6245, 0.2929], ["O", 0.3084, 0.4533, 0.4919], ["O", 0.3405, 0.8802, 0.7802], ["O", 0.1995, 0.1359, 0.6424], ["Hf", 0.7301, 0.4438, 0.732], ["Hf", 0.7746, 0.7035, 0.5518], ["O", 0.8833, 0.8459, 0.6176], ["O", 0.6309, 0.814, 0.3372], ["O", 0.9189, 0.5812, 0.6956], ["O", 0.4037, 0.1101, 0.7008], ["Mg", 0.2371, 0.5226, 0.5566], ["O", 0.9175, 0.6476, 0.529], ["O", 0.7509, 0.5299, 0.8147], ["O", 0.9189, 0.3775, 0.8797], ["Mg", 0.9317, 0.4426, 0.6428], ["Mg", 0.0806, 0.9907, 0.7675], ["Mg", 0.9078, 0.4679, 0.4992], ["Mg", 0.8424, 0.5323, 0.3508], ["O", 0.7417, 0.0496, 0.4751], ["Hf", 0.3372, 0.2583, 0.722], ["Hf", 0.7401, 0.926, 0.6227], ["O", 0.3796, 0.886, 0.646], ["O", 0.6905, 0.6431, 0.4735], ["O", 0.1597, 0.8907, 0.5754], ["O", 0.3849, 0.4654, 0.7211], ["Mg", 0.8471, 0.555, 0.2305], ["O", 0.3301, 0.474, 0.6138], ["O", 0.1359, 0.816, 0.4566], ["O", 0.4477, 0.1422, 0.305], ["O", 0.1284, 0.2278, 0.4283], ["Mg", 0.3698, 0.5744, 0.786], ["O", 0.4551, 0.7367, 0.4284], ["O", 0.1802, 0.9259, 0.2746], ["Mg", 0.6749, 0.6544, 0.7962], ["O", 0.1076, 0.3313, 0.2927], ["O", 0.6828, 0.2815, 0.4637], ["O", 0.9254, 0.898, 0.496], ["Mg", 0.7645, 0.22, 0.8396], ["O", 0.2644, 0.6251, 0.2782], ["O", 0.7279, 0.3562, 0.2319], ["Mg", 0.4646, 0.9466, 0.57], ["Hf", 0.6584, 0.2471, 0.2977], ["H", 0.7182, 0.1053, 0.2255], ["H", 0.452, 0.3812, 0.2215], ["H", 0.5821, 0.6605, 0.2034], ["H", 0.0503, 0.2767, 0.2616], ["H", 0.9457, 0.3837, 0.918], ["H", 0.1472, 0.4474, 0.8547], ["H", 0.4766, 0.5336, 0.8777], ["H", 0.1519, 0.7496, 0.8426]]}, "structure_after_r2scan": {"lattice_angstrom": [[11.0, 0.0, 0.0], [-5.5, 9.526, 0.0], [0.0, 0.0, 23.896]], "sites_fractional": [["Mo", 0.067, 0.6041, 0.0567], ["S", 0.7311, 0.2681, 0.99], ["S", 0.7317, 0.2676, 0.1205], ["Mo", 0.2321, 0.937, 0.0558], ["S", 0.9005, 0.6027, 0.9907], ["S", 0.8984, 0.6029, 0.1214], ["Mo", 0.0653, 0.1031, 0.0546], ["S", 0.7335, 0.7705, 0.9893], ["S", 0.7331, 0.7718, 0.1197], ["Mo", 0.234, 0.4365, 0.0558], ["S", 0.8989, 0.1043, 0.9893], ["S", 0.8987, 0.103, 0.1204], ["Mo", 0.3991, 0.77, 0.0554], ["S", 0.0692, 0.4387, 0.9922], ["S", 0.0662, 0.4357, 0.1216], ["Mo", 0.3987, 0.2696, 0.0552], ["S", 0.0659, 0.936, 0.9897], ["S", 0.0651, 0.9373, 0.1209], ["Mo", 0.5666, 0.6039, 0.0546], ["S", 0.2329, 0.2703, 0.9895], ["S", 0.2308, 0.2679, 0.1201], ["Mo", 0.7323, 0.9371, 0.0545], ["S", 0.3992, 0.6034, 0.9896], ["S", 0.3999, 0.6034, 0.1205], ["Mo", 0.5654, 0.103, 0.0554], ["S", 0.232, 0.7701, 0.9906], ["S", 0.234, 0.7715, 0.1216], ["Mo", 0.7329, 0.4347, 0.0555], ["S", 0.3985, 0.1028, 0.99], ["S", 0.3987, 0.1042, 0.1215], ["Mo", 0.8993, 0.7702, 0.0554], ["S", 0.5667, 0.4356, 0.9896], ["S", 0.5666, 0.4371, 0.1199], ["Mo", 0.8984, 0.2697, 0.0554], ["S", 0.5648, 0.9368, 0.9896], ["S", 0.5663, 0.9365, 0.1207], ["O", 0.276, 0.1967, 0.3352], ["Mg", 0.1241, 0.7126, 0.5643], ["O", 0.2388, 0.1631, 0.5301], ["O", 0.4854, 0.1439, 0.5924], ["Mg", 0.9263, 0.5251, 0.8373], ["Hf", 0.4576, 0.093, 0.787], ["Mg", 0.8044, 0.0181, 0.3095], ["O", 0.7137, 0.5634, 0.6083], ["O", 0.9798, 0.0279, 0.2864], ["Hf", 0.2996, 0.033, 0.3638], ["O", 0.1413, 0.5757, 0.612], ["Mg", 0.826, 0.2278, 0.7222], ["Mg", 0.2729, 0.0029, 0.5064], ["Mg", 0.3141, 0.1527, 0.2581], ["O", 0.7287, 0.3148, 0.6726], ["O", 0.5055, 0.4298, 0.4195], ["O", 0.499, 0.3719, 0.6508], ["Hf", 0.3394, 0.2969, 0.4674], ["O", 0.0975, 0.6883, 0.8257], ["Hf", 0.636, 0.3494, 0.5923], ["Mg", 0.0648, 0.3007, 0.7789], ["O", 0.8447, 0.3703, 0.7788], ["O", 0.5113, 0.519, 0.8449], ["O", 0.6744, 0.0546, 0.5987], ["O", 0.5521, 0.6316, 0.2332], ["O", 0.8899, 0.568, 0.4326], ["Mg", 0.35, 0.3068, 0.5912], ["O", 0.5226, 0.3716, 0.5286], ["O", 0.8668, 0.1384, 0.8016], ["O", 0.951, 0.1205, 0.5843], ["O", 0.5464, 0.3356, 0.7651], ["O", 0.6339, 0.1017, 0.3813], ["Mg", 0.5205, 0.6096, 0.4579], ["Mg", 0.9624, 0.0962, 0.4639], ["O", 0.8705, 0.3695, 0.3454], ["O", 0.4595, 0.5446, 0.3297], ["Hf", 0.9974, 0.8636, 0.2993], ["O", 0.5843, 0.1992, 0.8534], ["Mg", 0.6543, 0.9331, 0.4109], ["O", 0.3758, 0.1293, 0.4374], ["O", 0.6357, 0.748, 0.5843], ["Mg", 0.4552, 0.8409, 0.7225], ["O", 0.2925, 0.6548, 0.7324], ["O", 0.5884, 0.7796, 0.7969], ["O", 0.3744, 0.3423, 0.2341], ["O", 0.8964, 0.1119, 0.3814], ["Hf", 0.8249, 0.2423, 0.4162], ["Mg", 0.9138, 0.7672, 0.6963], ["O", 0.6226, 0.8165, 0.6872], ["O", 0.7331, 0.1174, 0.2643], ["Mg", 0.166, 0.4368, 0.4489], ["Mg", 0.8328, 0.195, 0.547], ["O", 0.297, 0.1292, 0.7955], ["O", 0.2061, 0.577, 0.3903], ["Mg", 0.2263, 0.5169, 0.6751], ["Mg", 0.575, 0.1077, 0.6647], ["Mg", 0.0942, 0.1827, 0.3489], ["O", 0.6747, 0.4654, 0.318], ["Hf", 0.751, 0.9483, 0.7621], ["Mg", 0.2288, 0.7793, 0.286], ["O", 0.4185, 0.9355, 0.4955], ["O", 0.1256, 0.8868, 0.7104], ["Hf", 0.5561, 0.5895, 0.6559], ["Mg", 0.5458, 0.1137, 0.455], ["O", 0.8306, 0.7267, 0.2501], ["O", 0.1453, 0.2025, 0.7402], ["Mg", 0.1667, 0.7337, 0.7479], ["O", 0.7042, 0.6205, 0.7166], ["Hf", 0.9548, 0.7773, 0.4419], ["O", 0.6223, 0.0571, 0.7401], ["O", 0.8469, 0.7334, 0.3611], ["O", 0.8546, 0.0643, 0.6919], ["Hf", 0.2705, 0.9894, 0.6521], ["O", 0.1811, 0.6166, 0.5024], ["Mg", 0.6729, 0.4612, 0.4608], ["Mg", 0.0499, 0.1884, 0.6652], ["Mg", 0.583, 0.3829, 0.844], ["O", 0.8863, 0.8743, 0.7684], ["Mg", 0.4089, 0.6933, 0.3467], ["O", 0.3244, 0.859, 0.3613], ["Mg", 0.4658, 0.3683, 0.3403], ["O", 0.9742, 0.3331, 0.4773], ["O", 0.2052, 0.4491, 0.8264], ["Mg", 0.3425, 0.5011, 0.2601], ["Hf", 0.6643, 0.6632, 0.3078], ["Mg", 0.096, 0.5043, 0.3188], ["O", 0.0293, 0.352, 0.6933], ["Mg", 0.0658, 0.0241, 0.5722], ["Hf", 0.2895, 0.7578, 0.4417], ["O", 0.0873, 0.9369, 0.3775], ["O", 0.831, 0.3752, 0.5707], ["O", 0.0177, 0.6455, 0.2944], ["O", 0.3341, 0.4741, 0.4946], ["O", 0.3516, 0.8924, 0.7828], ["O", 0.2189, 0.1527, 0.644], ["Hf", 0.7498, 0.4599, 0.7351], ["Hf", 0.8019, 0.7231, 0.5552], ["O", 0.9063, 0.8653, 0.6203], ["O", 0.6551, 0.8331, 0.3357], ["O", 0.944, 0.5993, 0.7014], ["O", 0.4228, 0.127, 0.7033], ["Mg", 0.2635, 0.544, 0.5587], ["O", 0.9419, 0.6656, 0.5315], ["O", 0.7677, 0.546, 0.8189], ["O", 0.9044, 0.3796, 0.8891], ["Mg", 0.9525, 0.4602, 0.6453], ["Mg", 0.0995, 0.0117, 0.7687], ["Mg", 0.934, 0.4871, 0.5013], ["Mg", 0.8652, 0.5517, 0.354], ["O", 0.7603, 0.0688, 0.4753], ["Hf", 0.3588, 0.2775, 0.7239], ["Hf", 0.7597, 0.9425, 0.6246], ["O", 0.3987, 0.903, 0.6488], ["O", 0.7205, 0.666, 0.4759], ["O", 0.1835, 0.91, 0.5771], ["O", 0.4079, 0.4834, 0.7235], ["Mg", 0.856, 0.5647, 0.2379], ["O", 0.353, 0.4928, 0.6163], ["O", 0.1579, 0.8347, 0.4574], ["O", 0.4734, 0.1649, 0.3045], ["O", 0.1555, 0.2487, 0.4297], ["Mg", 0.3889, 0.5888, 0.788], ["O", 0.4786, 0.7545, 0.4285], ["O", 0.2038, 0.9454, 0.2741], ["Mg", 0.6921, 0.6698, 0.7984], ["O", 0.1297, 0.3481, 0.2933], ["O", 0.7064, 0.3008, 0.4633], ["O", 0.9521, 0.9196, 0.4978], ["Mg", 0.7724, 0.2277, 0.8401], ["O", 0.2837, 0.6404, 0.278], ["O", 0.7573, 0.3666, 0.2292], ["Mg", 0.4831, 0.9641, 0.5723], ["Hf", 0.6831, 0.2641, 0.2978], ["H", 0.7719, 0.152, 0.2278], ["H", 0.4598, 0.3921, 0.2127], ["H", 0.609, 0.6795, 0.2013], ["H", 0.0713, 0.2877, 0.2636], ["H", 0.981, 0.3786, 0.9077], ["H", 0.1712, 0.5015, 0.847], ["H", 0.4902, 0.5489, 0.8796], ["H", 0.1843, 0.7565, 0.8428]]}, "definitions": "The barrier for holes is the channel's valence edge less the insulator's, and that for electrons is the insulator's conduction edge less the channel's. By our own rule, the glass's valence edge passes over one filled level for every 20 anions, which in oxides usually puts it 0.2 to 0.7 eV under the highest, and with nitrogen can put it further. Its conduction edge passes over up to as many empty levels that are spread over fewer than ten atoms.", "run_times": ["r²SCAN and HSE06 on the channel in our DFT code, 2 runs (3 to 12 atoms): 8 to 30 s each on 16 vCPUs (AMD EPYC, Intel Xeon).", "melt, quench and vibrations of the glass with PET-MAD, 6 runs (115 atoms): 2,476 to 5,601 s each on 4 vCPUs (AMD EPYC).", "r²SCAN relaxation of the glass in our DFT code, 6 runs (115 atoms): 113 to 581 s each on 16 vCPUs (AMD EPYC, Intel Xeon).", "levels of the glass in our DFT code, once with HSE06 and twice with dielectric-dependent PBE0, 6 runs (115 atoms): 352 to 670 s each on 16 vCPUs (AMD EPYC, Intel Xeon).", "melt and quench of the film with PET-MAD, 16 runs (141 atoms): 2,370 to 2,700 s each on 4 vCPUs (AMD EPYC).", "relaxation of the sheet on the film with PET-MAD and D3, 16 runs (177 atoms): 572 to 743 s each on 4 vCPUs (AMD EPYC).", "r²SCAN+rVV10 relaxation of the stack in our DFT code, 16 runs (177 atoms): 87 to 175 s each on 16 vCPUs (AMD EPYC, Intel Xeon)."]}